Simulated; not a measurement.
{"formula": "TlAg2AuF8", "space_group": "P-1", "property": "Mössbauer parameters", "of": {"nucleus": "197Au"}, "method": {"name": "r²SCAN", "program": "dft", "known_error": "Those of linear gold(I) were 11 to 38% too small, and those of square-planar gold(III) up to 1.9 mm/s off, most of all where the measured one is near zero."}, "notes": ["Spin–orbit coupling is left out, which can move the gradients at and beside Tl and Au. In our tests it moved some heavy elements' by next to nothing, and Bi's in Bi₂Se₃ by over half.", "The remaining notes are on the crystal's structure and ground state.", "r²SCAN puts Cu's and Ag's filled d levels too high, so such a compound's gap is typically 1 to 2 eV too narrow, and can close."], "caution": "The crystal's structure or ground state is in some doubt; see the notes after the results.", "structure": {"cell": {"a": 3.62, "b": 5.225, "c": 9.548, "alpha": 91.6, "beta": 96.88, "gamma": 88.64}, "sites": [["Tl", "1a", 0, 0, 0], ["Ag", "2i", 0.4112, 0.506, 0.7202], ["Au", "1b", 0, 0, 0.5], ["F", "2i", -0.0462, 0.7012, 0.8468], ["F", "2i", 0.1096, 0.8223, 0.3278], ["F", "2i", 0.2699, 0.3008, 0.458], ["F", "2i", 0.4653, 0.187, 0.9054]], "relaxed_in": "r²SCAN", "starting_structure": "a calculated one from the Alexandria database"}, "values": {"sites": {"Au": {"isomer_shift_mm_per_s": null, "quadrupole_splitting_mm_per_s": -1.25, "Vzz_1e21_V_per_m2": -11.7, "asymmetry": 0.26, "Vzz_axis": "at 85° to its shortest bond (to F)"}}}, "ground_state": {"method": "r²SCAN", "program": "dft", "energy_above_hull_meV_per_atom": 32, "magnetic_order": "none"}, "notes_on_the_results": {"notes": ["The parameters are for atoms at rest. Velocities are for the γ ray of 77.3 keV. The splitting has the sign of eQVzz, for the ground level's tabulated quadrupole moment Q of +547 mb (Stone, IAEA, INDC(NDS)-0833, 2021).", "At Au the isomer shift comes out as −0.60 mm/s.", "By Löwdin's projections in the DFT code, Au's d orbitals hold 8.87 electrons, and dxy + dx²−y² − (dxz + dyz)/2 − dz² is −0.83, with z along the axis of Vzz. These counts move charge from anions to cations, so they compare only between sites with like neighbours, and to about 0.03 electron. A positive imbalance makes Vzz more positive, but uneven p orbitals, which aren't counted, often outweigh it.", "The isomer shift is against a source in Pt, from the density at the nucleus by a straight line that is fitted to the measured shifts of 12 sites. It misses those by nearly a fifth of their range, so the shift isn't given as a value.", "The remaining notes are on the crystal's structure and ground state.", "The crystal's relaxation moved far from the starting structure."]}, "run_times": {"this_property": ["r²SCAN single point with electric field gradients (12 atoms, 220 k-points): 62 s on 4 vCPUs (Intel Xeon).", "r²SCAN single point (12 atoms, 220 k-points): 28 s on 16 vCPUs (Intel Xeon).", "Together these used 12 vCPU-minutes."]}}